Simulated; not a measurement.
{"material": "monolayer PtTe₂ on 1T-TaSe₂", "family": "contacts to monolayer semiconductors", "design": {"channel": "1T-PtTe2", "contact": "1T-TaSe2", "face": null}, "system": "monolayer PtTe₂ on 1T-TaSe₂", "channel": "PtTe₂", "contact": "1T-TaSe₂", "contact_structure": "1T", "contact_face": "(0001)", "method": "One unstrained sheet on a slab of the contact, relaxed in r²SCAN+rVV10 by our DFT code, with 0.1 eV of Gaussian smearing, from a structure that the learned potential PET-MAD had chosen and relaxed. The Fermi level and the electrostatic potential are from r²SCAN+rVV10 single points in our DFT code. The work of separation is from r²SCAN+rVV10 single points on the whole and its two parts, in our DFT code. The free sheet's HSE06 band edges, from our DFT code, with corrections for spin–orbit coupling and the k-mesh from r²SCAN+rVV10 in VASP 6.6.1 (our patched build), are placed by the electrostatic potential at the sheet's innermost atoms. The values are the cells' weighted mean. The contact's top face has distorted and its underside hasn't, so the change in the vacuum level is counted from that top face, with the sheet removed and the contact's atoms left in place. That face's work function is from a single point on each bare slab, in r²SCAN+rVV10 in our DFT code, and wasn't checked against experiment.", "check_against_measurements": {"summary": "Against published spectra of 18 monolayers on clean conductors (such as those of Bruix et al.), hole barriers were 0.20 eV off (root mean square, and 0.64 at worst), and the change from one channel to another 0.13 eV off, while three monolayer transistors' electron barriers (Xing et al. and Liu et al.) were 0.16 to 0.63 eV under the calculated ones. The change from one contact to another is much less sure: in those spectra it was 0.23 eV off, no better than predicting no change (0.20), and in devices, mostly of thicker flakes that were calculated as one sheet, it was 0.34 eV off against 0.42, a gain that rests on one laboratory's series, with only 5 of 14 large calculated changes measured at half their size or more. One more measured contact gave no result, as its relaxation didn't settle. A later comparison, with one spectrum each of MoSSe, WSSe, PtTe₂, phosphorene, arsenene and PbI₂ (such as that of Sakano et al.), was worse: their hole barriers were 0.38 eV off (0.73 for phosphorene), and a change of channel 0.41 eV, against 0.73 for predicting none. Beyond those, only the dichalcogenides of Mo and W, PtSe₂, InSe and GaSe were compared. The other properties, the metallic compounds and most of the other contacts weren't.", "properties": {"electron barrier": {"bar": "missed, with an error of 0.23 eV in a change of contact in spectra, against 0.20 for predicting no change, though it met the bar in devices and, over all the spectra, for a change of channel", "least_change_taken_as_resolved": "0.45 eV"}, "hole barrier": {"bar": "missed, with an error of 0.23 eV in a change of contact in spectra, against 0.20 for predicting no change, though it met the bar in devices and, over all the spectra, for a change of channel", "least_change_taken_as_resolved": "0.45 eV"}}, "failed": {"a barrier's change between two contacts, against spectra": "an error in a change of 0.23 eV, against a bar of 0.40 and 0.20 for predicting no change, though it beat that against devices"}}, "limits": "This is an ideal, clean and static contact to an undoped sheet, unlike a metal that is evaporated straight onto one. The free sheet's edges are moved rigidly, which leaves out the contact's screening of the gap and the mixing of their states. Barriers read from transistors can be far lower. Only pure Fe, Co and Ni have spin, and no charge density wave is looked for, though a contact's free top layer can relax into one. The sheet can shift one thin slab's work function by up to about 0.3 eV.", "caution": "Some of these results are doubtful; see the notes after them.", "definitions": "The electron barrier is the sheet's conduction edge less the Fermi level, and the hole barrier the Fermi level less its valence edge. The spacing is between the two facing planes of atoms. The work of separation parts the two without letting either relax.", "free_sheet": {"structure": "1T", "lattice_A": [3.959, 3.959], "ionisation_energy_eV": 4.578, "electron_affinity_eV": 3.926}, "values": {"electron_barrier_eV": 0.754, "hole_barrier_eV": -0.103, "work_function_of_slab_underside_eV": 4.828, "work_function_of_bare_top_face_eV": 5.043, "vacuum_level_change_on_adding_sheet_eV": -0.388, "rigid_work_of_separation_J_per_m2": 0.329, "spacing_between_outer_planes_A": 3.338}, "cells": [{"contact_thickness": "2 layers", "contact_strains": [0.0014, 0.0014], "area_A2": 95.0, "weight": 1, "values": {"electron_barrier_eV": 0.754, "hole_barrier_eV": -0.103, "work_function_of_slab_underside_eV": 4.828, "work_function_of_bare_top_face_eV": 5.043, "vacuum_level_change_on_adding_sheet_eV": -0.388, "rigid_work_of_separation_J_per_m2": 0.329, "spacing_between_outer_planes_A": 3.338}, "largest_force_eV_per_A": 0.031, "structure_from_learned_potential": {"cell_A": [[-1.979, 10.285, 0.0], [-7.917, -6.856, 0.0], [0.0, 0.0, 29.924]], "symbols": ["Te", "Pt", "Te", "Te", "Pt", "Te", "Te", "Pt", "Te", "Te", "Pt", "Te", "Te", "Pt", "Te", "Te", "Pt", "Te", "Te", "Pt", "Te", "Se", "Se", "Se", "Se", "Se", "Se", "Se", "Se", "Se", "Ta", "Ta", "Ta", "Ta", "Ta", "Ta", "Ta", "Ta", "Ta", "Se", "Se", "Se", "Se", "Se", "Se", "Se", "Se", "Se", "Se", "Se", "Se", "Se", "Se", "Se", "Se", "Se", "Se", "Ta", "Ta", "Ta", "Ta", "Ta", "Ta", "Ta", "Ta", "Ta", "Se", "Se", "Se", "Se", "Se", "Se", "Se", "Se", "Se"], "positions_A": [[-9.405, 1.349, 22.896], [-9.408, 3.649, 21.492], [-7.446, 2.515, 20.054], [-11.382, 4.794, 22.924], [-11.375, 7.076, 21.485], [-9.397, 5.921, 20.068], [-7.421, 4.801, 22.894], [-7.415, 7.082, 21.461], [-5.443, 5.943, 20.024], [-9.388, 8.227, 22.895], [-9.403, 10.507, 21.459], [-7.407, 9.375, 20.052], [-3.47, 4.792, 22.884], [-3.466, 7.076, 21.455], [-1.48, 5.915, 20.052], [-5.436, 8.223, 22.885], [-5.44, 10.517, 21.478], [-3.464, 9.374, 20.058], [-7.432, 11.66, 22.886], [-7.428, 13.944, 21.454], [-5.433, 12.803, 20.066], [-1.408, 6.845, 16.625], [-3.966, 4.543, 16.763], [-0.72, 3.389, 16.9], [-6.587, 2.335, 16.601], [-3.274, 1.139, 16.889], [-0.051, 0.044, 16.922], [-5.935, -1.181, 16.56], [-4.628, 8.0, 16.682], [-7.291, 5.708, 16.677], [-1.979, 4.657, 15.09], [-4.339, 2.578, 15.09], [-1.332, 1.512, 15.112], [-7.346, 0.413, 15.173], [-3.741, -0.571, 15.09], [-2.68, 8.673, 15.115], [-6.88, -3.242, 15.106], [-5.201, 5.984, 15.003], [-8.227, 3.871, 15.114], [-7.949, -1.546, 13.493], [-2.603, 2.985, 13.301], [-7.314, -4.971, 13.324], [-5.273, 0.76, 13.507], [-1.964, -0.348, 13.316], [-8.602, 1.915, 13.455], [-4.656, -2.658, 13.639], [-3.235, 6.485, 13.565], [-5.975, 4.105, 13.573], [-1.32, 6.856, 10.256], [-3.959, 4.571, 10.256], [-0.66, 3.428, 10.256], [-6.598, 2.286, 10.256], [-3.299, 1.143, 10.256], [0.0, 0.0, 10.256], [-5.938, -1.143, 10.256], [-4.618, 7.999, 10.256], [-7.257, 5.714, 10.256], [-1.979, 4.952, 8.629], [-4.618, 2.666, 8.629], [-1.32, 1.524, 8.629], [-7.257, 0.381, 8.629], [-3.959, -0.762, 8.629], [-2.639, 8.38, 8.629], [-6.598, -3.047, 8.629], [-5.278, 6.095, 8.629], [-7.917, 3.809, 8.629], [-7.917, -1.524, 7.0], [-2.639, 3.047, 7.0], [-7.257, -4.952, 7.0], [-5.278, 0.762, 7.0], [-1.979, -0.381, 7.0], [-8.577, 1.905, 7.0], [-4.618, -2.666, 7.0], [-3.299, 6.476, 7.0], [-5.938, 4.19, 7.0]]}, "structure_after_dft": {"cell_A": [[-1.979, 10.285, 0.0], [-7.917, -6.856, 0.0], [0.0, 0.0, 29.924]], "symbols": ["Te", "Pt", "Te", "Te", "Pt", "Te", "Te", "Pt", "Te", "Te", "Pt", "Te", "Te", "Pt", "Te", "Te", "Pt", "Te", "Te", "Pt", "Te", "Se", "Se", "Se", "Se", "Se", "Se", "Se", "Se", "Se", "Ta", "Ta", "Ta", "Ta", "Ta", "Ta", "Ta", "Ta", "Ta", "Se", "Se", "Se", "Se", "Se", "Se", "Se", "Se", "Se", "Se", "Se", "Se", "Se", "Se", "Se", "Se", "Se", "Se", "Ta", "Ta", "Ta", "Ta", "Ta", "Ta", "Ta", "Ta", "Ta", "Se", "Se", "Se", "Se", "Se", "Se", "Se", "Se", "Se"], "positions_A": [[-9.392, 1.356, 22.815], [-9.396, 3.656, 21.432], [-7.439, 2.526, 20.006], [-11.371, 4.803, 22.848], [-11.364, 7.083, 21.425], [-9.386, 5.929, 20.022], [-7.409, 4.811, 22.816], [-7.402, 7.09, 21.399], [-5.431, 5.948, 19.982], [-9.377, 8.236, 22.812], [-9.391, 10.514, 21.393], [-7.391, 9.385, 20.006], [-3.461, 4.8, 22.806], [-3.452, 7.08, 21.394], [-1.471, 5.918, 20.002], [-5.423, 8.228, 22.807], [-5.429, 10.524, 21.421], [-3.455, 9.382, 20.015], [-7.423, 11.667, 22.808], [-7.42, 13.95, 21.395], [-5.424, 12.812, 20.019], [-1.386, 6.85, 16.542], [-3.964, 4.551, 16.661], [-0.696, 3.401, 16.818], [-6.577, 2.334, 16.539], [-3.275, 1.12, 16.81], [-0.023, 0.026, 16.845], [-5.929, -1.191, 16.502], [-4.623, 7.997, 16.652], [-7.287, 5.705, 16.662], [-1.948, 4.7, 15.04], [-4.373, 2.564, 15.05], [-1.314, 1.508, 15.068], [-7.292, 0.412, 15.082], [-3.776, -0.615, 15.039], [-2.676, 8.647, 15.061], [-6.819, -3.236, 15.048], [-5.297, 6.07, 14.964], [-8.18, 3.877, 15.052], [-7.936, -1.546, 13.422], [-2.615, 3.004, 13.293], [-7.308, -4.974, 13.284], [-5.269, 0.756, 13.418], [-1.971, -0.352, 13.292], [-8.602, 1.916, 13.397], [-4.671, -2.642, 13.524], [-3.256, 6.488, 13.536], [-5.967, 4.117, 13.528], [-1.32, 6.856, 10.364], [-3.959, 4.571, 10.364], [-0.66, 3.428, 10.364], [-6.598, 2.286, 10.364], [-3.299, 1.143, 10.364], [0.0, 0.0, 10.364], [-5.938, -1.143, 10.364], [-4.618, 7.999, 10.364], [-7.257, 5.714, 10.364], [-1.979, 4.952, 8.736], [-4.618, 2.666, 8.736], [-1.32, 1.524, 8.736], [-7.257, 0.381, 8.736], [-3.959, -0.762, 8.736], [-2.639, 8.38, 8.736], [-6.598, -3.047, 8.736], [-5.278, 6.095, 8.736], [-7.917, 3.809, 8.736], [-7.917, -1.524, 7.1], [-2.639, 3.047, 7.1], [-7.257, -4.952, 7.1], [-5.278, 0.762, 7.1], [-1.979, -0.381, 7.1], [-8.577, 1.905, 7.1], [-4.618, -2.666, 7.1], [-3.299, 6.476, 7.1], [-5.938, 4.19, 7.1]]}}], "notes_on_the_results": {"notes": ["the contact's top layer has distorted, by up to 0.28 Å, as in a charge density wave that fits this cell or by the sheet's pull, while the slab's bottom was held flat, so the barriers include any change that this makes in the contact", "a negative hole barrier means that there is none, and its size is overstated, by up to 0.33 eV, since in the slab's own method, which has no spin–orbit coupling, that band begins to fill so much later"]}, "run_times": ["starting structure from the learned potential PET-MAD (75 atoms): 75 s on 16 vCPUs (AMD EPYC).", "r²SCAN+rVV10 relaxation in our DFT code (75 atoms): 1,802 s on 16 vCPUs (Intel Xeon).", "r²SCAN+rVV10 single point in our DFT code (75 atoms): 250 s on 60 vCPUs (AMD EPYC).", "r²SCAN+rVV10 single points on the whole and its two parts in our DFT code (75 atoms): 383 s on 16 vCPUs (Intel Xeon).", "single point in r²SCAN+rVV10, in our DFT code (54 atoms): 88 s on 16 vCPUs (Intel Xeon)."]}